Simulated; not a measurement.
{"formula": "VSe2", "space_group": "P-3m1", "property": "relaxed structure and ground state", "method": {"name": "LAK", "program": "VASP 6.6.1", "in_general": "The crystal is relaxed with density functional theory in VASP, a plane-wave PAW code, using LAK, a meta-GGA functional, with spin. DFT starts from a learned potential's guess (PET-MAD or PET-OMat) where that lies near the starting structure, and from the starting structure too where the guess goes far. A few collinear magnetic orders are tried wherever a moment survives, and the relaxation keeps the starting symmetry unless such an order lowers it. All this is at 0 K, for perfectly ordered crystals, without zero-point energy, spin–orbit coupling, a Hubbard U or long-range dispersion forces. VASP gives the energies, forces and stresses, and our own optimiser moves the atoms and the cell, with the stress corrected for the finite cutoff.", "caveats": ["The ground state's runs didn't search the filling of the open d or f shell, so a state of lower energy, perhaps with a gap, may have been missed."]}, "caution": "Some of these results are doubtful; see the notes after them.", "structure": {"cell": {"a": 3.485, "c": 6.471}, "sites": [["V", "1a", 0, 0, 0], ["Se", "2d", "1/3", "2/3", 0.237]], "relaxed_in": "LAK", "starting_structure": "a calculated one from the Materials Project", "before_relaxation": {"space_group": "P-3m1", "cell": {"a": 3.426, "c": 6.35}, "sites": [["V", "1a", 0, 0, 0], ["Se", "2d", "1/3", "2/3", 0.2413]]}}, "values": {"volume_Å3_per_atom": 22.69, "density_g_per_cm3": 5.1, "formation_energy_eV_per_atom": -0.733, "band_gap_eV": 0.0, "magnetic_order": "ferromagnetic", "net_spin_moment_μB_per_formula_unit": 1.05, "largest_atomic_spin_moment_μB": 1.34}, "notes_on_the_results": {"notes": ["Relaxed VSe₂: space group P-3m1, 3 atoms in the primitive cell, 22.69 Å³ per atom, 5.10 g/cm³", "Neighbours: V has 6 Se at 2.53 Å [VSe₆ octahedron]. Se has 3 V at 2.53 Å. The shortest V–V distance is 3.49 Å.", "The strongest bonds, judged by their lengths, form layers, and the shortest contact between those is Se–Se at 3.95 Å.", "DFT ends in this structure both from the starting structure and from a learned potential's guess.", "Formation energy: −0.733 eV per atom, from bcc V (space group Im-3m, antiferromagnetic in LAK, unlike the real metal) and trigonal Se (space group P3_121).", "Magnetism: undecided, since the lowest states are too close to rank with confidence. One has opposed spins and no net moment, and the results here are for another, which is ferromagnetic, with a net moment of 1.05 μB per formula unit (μ₀M = 0.180 T). The moments within atomic spheres, whose radii are about 0.4 of each atom's shortest bond and so grow with it, are V 1.34, Se −0.19 μB.", "This is the lowest state found from nine collinear starts. On the structure relaxed from parallel spins, rougher runs with fewer k-points give the states these energies in meV per V, by the share of V–V pairs that are opposed: parallel, 0; none at 3.48 Å, none at 6.03 Å and all at 6.47 Å, +2.4; 2/3 at 3.48 Å, 2/3 at 6.03 Å and none at 6.47 Å, +27; 2/3 at 3.48 Å, 2/3 at 6.03 Å and half at 6.47 Å, +46. With each relaxed and with the full k-points, the best other state lies 2.4 meV per V higher. The list leaves out further states, from +48 up.", "Band gap (LAK): none, so it is a metal. The density of states at the Fermi level, averaged over about 0.1 eV, is 0.60 per eV per atom. Its spin polarisation is 85%, in favour of the majority spin."]}, "run_times": {"this_calculation": ["VASP, LAK single point, 10 runs (light settings): from 38 s (3 atoms, 405 k-points) to 21 min (3 atoms, 450 k-points, spin-polarised) on 4 vCPUs, summing to 82 min.", "VASP, LAK single point, 4 runs (12 atoms, 144 k-points, spin-polarised, light settings): 6.2 to 38 min each on 16 vCPUs (AMD EPYC), summing to 62 min.", "The learned potential PET-OMat, finite-difference Hessian to precondition DFT's relaxation, 7 runs: from 9 s to 13 s (both of those: 3 atoms) on 4 vCPUs (Intel Xeon), summing to 76 s.", "VASP, LAK relaxation, 4 runs (spin-polarised): from 9.7 min (3 atoms, 405 k-points, 7 steps) to 41 min (12 atoms, 84 k-points, 8 steps) on 16 vCPUs, summing to 82 min.", "VASP, LAK relaxation, 2 runs (3 atoms, spin-polarised, 4 steps): 3.4 min (196 k-points) and 7.2 min (375 k-points) on 4 vCPUs (Intel Xeon).", "VASP, LAK relaxation (12 atoms, 180 k-points, spin-polarised, 3 steps): 9.7 min on 32 vCPUs (Intel Xeon).", "VASP, LAK single point with band energies (3 atoms, 1,944 k-points, bands at 208 k-points, spin-polarised): 8.2 min on 16 vCPUs (Intel Xeon).", "Together these used 52 vCPU-hours."]}}